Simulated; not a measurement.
{"formula": "(C4H4N2)(C2I2F4)", "space_group": "P-1", "property": "orbital make-up of the electronic states", "method": {"name": "r²SCAN+rVV10, with Löwdin's projections of the states", "program": "our DFT code", "known_error": "In our tests on 61 crystals, our DFT code and VASP agreed within 0.05 eV on a centre and 1 point on a share nine times in ten, but another choice of orbitals often changes a share by 10 to 60% of itself, and typically moves a centre by 0.1 eV, or by 0.3 for an early metal's d and 0.7 for a metal's p."}, "notes": ["Our DFT code projects the states on free atoms' orbitals, made orthogonal by Löwdin's method, and our own script averages over energy, so counts and shares are approximate.", "A shell's centre is the mean energy of the middle 80% of its filled states, over all its element's atoms, and its marks are the means around their 10% and 90% points. Its count includes its share of the bonds, so a formally empty shell has one too.", "Energies are from the valence-band top, and states are counted down to −12 eV. A shell may have gaps between its marks, so its centre is a mean and needn't be a level. Weight in a distant band can pull a mark far out, and the centre too.", "The shares of the highest filled and the lowest empty state are means over any states that are degenerate with them. Those within 0.3 eV can differ, since a flatter band nearby can outweigh that state.", "The rest of the states lies in shells that aren't named, such as most elements' outer s, or in no orbital, as between the atoms.", "These states are calculated without spin–orbit coupling, which would split I 5p.", "The remaining notes are on the crystal's structure and ground state.", "In a crystal of molecules, the gap in r²SCAN+rVV10 was typically 35 to 45% narrower than by G₀W₀ in our tests."], "caution": "Some of these results are doubtful; see the notes after them.", "values": {"filled_shells": {"C 2p": {"electrons_per_atom": 2.4, "centre_eV": -5.68, "lower_mark_eV": -10.4, "upper_mark_eV": -1.1}, "H 1s": {"electrons_per_atom": 0.7, "centre_eV": -5.95, "lower_mark_eV": -10.3, "upper_mark_eV": -3.0}, "N 2p": {"electrons_per_atom": 3.6, "centre_eV": -3.91, "lower_mark_eV": -9.7, "upper_mark_eV": -0.5}, "I 5p": {"electrons_per_atom": 4.9, "centre_eV": -0.93, "lower_mark_eV": -3.7, "upper_mark_eV": -0.3}, "F 2p": {"electrons_per_atom": 5.2, "centre_eV": -6.03, "lower_mark_eV": -9.5, "upper_mark_eV": -3.7}}, "shares_within_0.3_eV_of_the_valence_band_top_percent": {"I 5p": 38, "N 2p": 30, "C 2p": 15, "H 1s": 4, "F 2p": 3, "the rest": 10}, "shares_within_0.3_eV_of_the_conduction_band_bottom_percent": {"N 2p": 55, "C 2p": 39, "I 5p": 1, "the rest": 5}, "shares_of_the_highest_filled_state_percent": {"N 2p": 36, "I 5p": 24, "C 2p": 19, "H 1s": 5, "F 2p": 3, "the rest": 12}, "shares_of_the_lowest_empty_state_percent": {"N 2p": 53, "C 2p": 39, "I 5p": 3, "the rest": 5}}, "structure": {"cell": {"a": 6.19, "b": 6.251, "c": 7.39, "alpha": 106.9, "beta": 109.63, "gamma": 93.26}, "sites": [["C", "2i", 0.0092, 0.3819, 0.0105], ["C", "2i", 0.3628, 0.0764, 0.601], ["C", "2i", 0.4315, 0.1963, 0.4924], ["H", "2i", 0.2508, 0.1399, 0.6829], ["H", "2i", 0.3723, 0.355, 0.4863], ["N", "2i", 0.431, 0.8797, 0.6084], ["I", "2i", 0.2016, 0.7057, 0.8282], ["F", "2i", 0.0598, 0.7732, 0.1774], ["F", "2i", 0.2339, 0.3751, 0.1101]], "relaxed_in": "r²SCAN+rVV10", "starting_structure": "a measured one from the Crystallography Open Database"}, "ground_state": {"method": "r²SCAN+rVV10", "program": "our DFT code", "energy_above_hull_meV_per_atom": 342, "magnetic_order": "none"}, "notes_on_the_results": {"notes": ["What a shell has below the lowest energy that is counted, as in the 2s bands of N, O and F, is left out, so its count can be short. That limit may run through a band here, so the marks and centres of C 2p and H 1s may depend on it.", "The remaining notes are on the crystal's structure and ground state.", "Its volume ends 7% smaller than in the measured structure from which it began. The calculation leaves out thermal and zero-point expansion."]}, "run_times": {"this_property": ["Our DFT code, r²SCAN+rVV10 single point with density of states (18 atoms, 100 k-points, 900-point k-mesh for the density of states): 37 s on 16 vCPUs (AMD EPYC)."]}}